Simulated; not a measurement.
{"formula": "Ag2CdSiS4", "space_group": "Pmn2_1", "property": "Seebeck coefficient against doping and temperature", "of": {"carriers": "electrons"}, "method": {"name": "Boltzmann equation at a constant relaxation time, on r²SCAN's bands with spin–orbit coupling", "program": "The DFT code and BoltzTraP2 26.3.1", "known_error": "In our only tests with gaps over 1 eV in r²SCAN, on three oxides and TiCoSb, whose gaps reach 2.2 eV, it fell short of all 14 measured coefficients, typically by a third."}, "notes": ["BoltzTraP2 interpolated the bands from 105 k-points that symmetry leaves distinct, and misses further points near the edges by about 1 meV.", "Each mass is that of one parabolic band with as many electrons and the same conductivity or Seebeck coefficient.", "The values without an axis are for grains of all orientations side by side.", "While one sign of carrier conducts, the coefficient depends on how the relaxation time changes with energy, and not on its length. The second set of values has scattering in proportion to the density of states, which in doped crystals missed measurements by more, nearly always falling short, and sometimes had the wrong sign.", "The highest power factor is sought among the dopings of 10¹⁷ to 10²¹ per cm³ that give the coefficient the carriers' own sign, and leave the Fermi level within 0.5 eV of the gap.", "Doping only moves the Fermi level in the static crystal's bands, which is crude at 10²¹ per cm³. Phonon drag and polarons are left out, and whether the crystal can be so doped or so heated isn't calculated.", "The remaining notes are on the crystal's structure and ground state.", "r²SCAN puts Cu's and Ag's filled d levels too high, so such a compound's gap is typically 0.6 to 1.1 eV too narrow, and can close."], "caution": "Some of these results are doubtful; see the notes after them.", "values": {"net_doping_per_cm3": [1e+18, 1e+19, 1e+20, 1e+21], "seebeck_coefficient_microvolt_per_K": {"300 K": [-302, -128, -34, null], "600 K": [-393, -205, -68, null], "900 K": [-449, -256, -99, null]}, "seebeck_coefficient_with_scattering_by_density_of_states_microvolt_per_K": {"300 K": [-251, -89, -14, null], "600 K": [-339, -154, -31, null], "900 K": [-391, -200, -49, null]}, "seebeck_coefficient_by_axis_microvolt_per_K": {"a": {"300 K": [-303, -128, -36, null], "600 K": [-395, -206, -71, null], "900 K": [-452, -259, -104, null]}, "b": {"300 K": [-302, -127, -34, null], "600 K": [-393, -204, -67, null], "900 K": [-448, -255, -97, null]}, "c": {"300 K": [-302, -127, -33, null], "600 K": [-392, -203, -66, null], "900 K": [-447, -254, -95, null]}}, "conductivity_over_relaxation_time_1e18_per_ohm_m_s": {"300 K": [0.12, 1.2, 9.4, null], "600 K": [0.11, 1.1, 9.2, null], "900 K": [0.11, 1.0, 8.9, null]}, "conductivity_over_relaxation_time_by_axis_1e18_per_ohm_m_s": {"a": {"300 K": [0.13, 1.2, 10, null], "600 K": [0.12, 1.2, 10, null], "900 K": [0.11, 1.1, 9.8, null]}, "b": {"300 K": [0.11, 1.1, 8.6, null], "600 K": [0.1, 1.0, 8.3, null], "900 K": [0.097, 0.95, 8.0, null]}, "c": {"300 K": [0.12, 1.2, 9.4, null], "600 K": [0.12, 1.1, 9.2, null], "900 K": [0.11, 1.0, 8.8, null]}}, "undoped_seebeck_coefficient_microvolt_per_K": {"900 K": -613}, "undoped_seebeck_coefficient_with_scattering_by_density_of_states_microvolt_per_K": {"900 K": -851}, "undoped_seebeck_coefficient_by_axis_microvolt_per_K": {"a": {"900 K": -425}, "b": {"900 K": -706}, "c": {"900 K": -769}}, "undoped_conductivity_over_relaxation_time_1e18_per_ohm_m_s": {"900 K": 0.00046}, "undoped_conductivity_over_relaxation_time_by_axis_1e18_per_ohm_m_s": {"a": {"900 K": 0.00055}, "b": {"900 K": 0.0004}, "c": {"900 K": 0.00043}}, "undoped_carriers_of_each_sign_per_cm3": {"900 K": 3700000000000000.0}, "fermi_level_above_the_conduction_band_bottom_eV": {"300 K": [-0.02, 0.06, 0.3, null], "600 K": [-0.1, 0.03, 0.29, null], "900 K": [-0.21, -0.02, 0.28, null]}, "conductivity_mass_in_electron_masses": {"300 K": [0.23, 0.24, 0.3, null], "600 K": [0.25, 0.26, 0.31, null], "900 K": [0.27, 0.27, 0.32, null]}, "seebeck_mass_in_electron_masses": {"300 K": [0.22, 0.23, 0.25, null], "600 K": [0.23, 0.23, 0.25, null], "900 K": [0.24, 0.24, 0.26, null]}, "highest_power_factor_over_relaxation_time_1e10_W_per_m_K2_s": {"300 K": 1.9, "600 K": 5.2, "900 K": 9.2}, "doping_at_that_power_factor_per_cm3": {"300 K": 9e+18, "600 K": 3e+19, "900 K": 5e+19}, "seebeck_coefficient_at_that_power_factor_microvolt_per_K": {"300 K": -132, "600 K": -137, "900 K": -138}, "gap_of_these_bands_eV": 1.51}, "structure": {"cell": {"a": 7.648, "b": 7.045, "c": 6.606}, "sites": [["Ag", "4b", 0.2397, 0.173, 0], ["Cd", "2a", 0, 0.3633, 0.4814], ["Si", "2a", 0, 0.6766, 0.9834], ["S", "2a", 0, 0.3945, 0.8679], ["S", "2a", 0, 0.6815, 0.3057], ["S", "4b", 0.2263, 0.8279, 0.88]], "relaxed_in": "r²SCAN", "starting_structure": "a calculated one from the Materials Cloud three-dimensional crystals database, as copied in the data set Massive Atomic Diversity"}, "ground_state": {"method": "r²SCAN", "program": "dft", "energy_above_hull_meV_per_atom": 0, "magnetic_order": "none"}, "notes_on_the_results": {"notes": ["The bands have a gap of 1.51 eV, against a gap of 1.52 eV without spin–orbit coupling.", "Within 0.3 eV of their bottom, the conduction bands have minima at Γ (one valley).", "The undoped values hang on the gap, and the coefficient above all on the assumption that electrons and holes have the same relaxation time. At 900 K they hold only for a perfect crystal, since a real one's defects can outnumber so few carriers. At 900 K the coefficient can be tens of μV/K off, since the sums count no state over 18 kT from the Fermi level. At 300 and 600 K the gap is too wide for the sums to give them.", "A null Seebeck coefficient at one doping is where the Fermi level would lie over 0.5 eV beyond the gap, which wasn't calculated."]}, "run_times": {"this_property": ["r²SCAN+SOC single point with band energies, 3 runs (16 atoms, 36 k-points): from 93 s (bands at 36 k-points) to 2.3 min (bands at 59 k-points) on 16 vCPUs (AMD EPYC), summing to 5.8 min.", "BoltzTraP2, band interpolation and Boltzmann transport (16 atoms, 18 bands, 105 irreducible k-points): 4 s on 4 vCPUs (AMD EPYC).", "BoltzTraP2, band interpolation and search for valleys (16 atoms, 18 bands, 105 irreducible k-points): 2 s on 4 vCPUs (AMD EPYC).", "Together these used 93 vCPU-minutes."]}}